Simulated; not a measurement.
{"formula": "LiRhF6", "space_group": "R-3", "property": "dielectric response", "method": {"name": "r²SCAN finite displacements for the vibrations and the Born charges, by forces and Berry phases, and HSE06 perturbation theory for the electronic permittivity, at 0 K, in its magnetic order and averaged over that order's domains", "program": "dft", "known_error": "In our tests of this method on magnetic insulators in which HSE06 gave a value, most of them with a U, the electronic permittivity was typically 5% from the measured one (12 crystals, whose mean errors reached 10%), and the static one typically 7% (15, many measured at room temperature, whose mean errors reached 21%), but no tested crystal had a moment on a 4d or 5d metal."}, "notes": ["Perturbation theory here doesn't take r²SCAN with spin, so the electronic permittivity is HSE06's, on the same structure.", "The indices and the reflectance, at normal incidence, hold well below the gap and above the vibrations, and the polarisability is by Clausius and Mossotti's relation. A single permittivity is a mean over directions, and the single index and the reflectance follow from the mean electronic permittivity. The principal indices are listed lowest first, and the birefringence is their spread.", "Tensors have x along a and y in the plane of a and b, and a Born tensor is that of the atom at its site's listed position, with a row for each direction of the field.", "The listed frequencies are harmonic, at Γ and transverse, with each degenerate set given once. Stability away from Γ wasn't calculated.", "The remaining notes are on the crystal's structure and ground state.", "r²SCAN can choose the wrong magnetic order, or give one to a crystal that really has none."], "caution": "Some of these results are doubtful; see the notes after them.", "structure": {"cell": {"a": 4.96, "c": 13.51}, "sites": [["Li", "3a", 0, 0, 0], ["Rh", "3b", 0, 0, 0.5], ["F", "18f", 0.0154, 0.3741, 0.2472]], "relaxed_in": "r²SCAN", "starting_structure": "a measured one from the Crystallography Open Database"}, "values": {"static_permittivity": 6.1, "electronic_permittivity": 2.78, "ionic_permittivity": 3.32, "refractive_index": 1.67, "principal_refractive_indices": [1.664, 1.668, 1.668], "birefringence": 0.004, "reflectance_below_the_gap": 0.063, "electronic_polarisability_Å3_per_formula_unit": 8.53, "static_permittivity_tensor": [[5.88, 0, 0], [0, 5.88, 0], [0, 0, 6.53]], "electronic_permittivity_tensor": [[2.78, 0, 0], [0, 2.78, 0], [0, 0, 2.77]], "born_charges_e": [{"site": "Li", "mean": 1.45, "tensor": [[1.37, -0.4, 0], [0.4, 1.37, 0], [0, 0, 1.62]]}, {"site": "Rh", "mean": 4.07, "tensor": [[4.13, -0.02, 0], [0.02, 4.13, 0], [0, 0, 3.93]]}, {"site": "F", "mean": -0.92, "tensor": [[-0.85, -0.37, 0.4], [-0.51, -0.98, 0.5], [0.46, 0.43, -0.92]]}], "infrared_active_frequencies_cm-1": [209, 243, 276, 277, 318, 326, 632, 643], "permittivity_that_each_adds": [0.23, 0.25, 0.43, 0.81, 0.41, 0.64, 0.38, 0.17], "other_optical_frequencies_cm-1": [110, 149, 257, 272, 485, 635], "highest_polar_longitudinal_frequency_cm-1": 714}, "ground_state": {"method": "r²SCAN", "program": "dft", "energy_above_hull_meV_per_atom": 0, "magnetic_order": "antiferromagnetic"}, "notes_on_the_results": {"notes": ["Of the 3.32 that the ions add to the mean permittivity, 0.81 comes from the vibration at 277 cm⁻¹ (kinetic energy 50% Li, 36% F and 14% Rh), 0.64 from that at 326 cm⁻¹ (47% F, 42% Li and 11% Rh) and 0.43 from that at 276 cm⁻¹ (70% F, 17% Rh and 13% Li). The lowest vibration that adds 0.1 or more is at 209 cm⁻¹ (95% F), and adds 0.23. The polar vibrations' mean frequency, weighted by what each adds and taken over inverse squares, is 299 cm⁻¹.", "The lowest optical vibration's kinetic energy is 100% F, and the highest one's 69% F and 29% Rh.", "Where the gap without exact exchange is narrow or closed, as it is here, HSE06's electronic permittivity can be far off.", "Whether it has a gap depends on its magnetic state, since it is a metal in at least one other that was tried.", "The structure's symmetry forbids piezoelectricity.", "For comparison, the crystal was relaxed again and calculated wholly in PBEsol, with a U of 3.5 eV on Rh. Its volume there is 5.3% larger. Its gap on the k-mesh is then 0.66 eV. That gives a mean electronic permittivity of 3.53 and a static one of 7.38, with the lowest vibration at 87 cm⁻¹. That relaxation, and any run in PBEsol with phonons or Berry phases, count in this record's times, but not in its values.", "The remaining notes are on the crystal's structure and ground state.", "In its magnetic order, a distortion strains the crystal by up to 0.8% and shifts atoms by up to 0.02 Å, which is averaged out in the structure that is given.", "Without a U, the gap in r²SCAN of a compound with moments on an open d shell can be several times too narrow.", "The ground state leaves out spin–orbit coupling, which is strong on Rh, and can change or remove the moments, and with them the order and any gap."]}, "run_times": {"this_property": ["r²SCAN finite-difference Γ-point phonons with their ground state (16 atoms, 200 k-points, spin-polarised): 10 min on 16 vCPUs (AMD EPYC).", "r²SCAN single point with Berry-phase polarisation, 25 runs (16 atoms, 280 k-points, spin-polarised): 16 to 52 s each on 16 vCPUs (AMD EPYC), summing to 18 min.", "HSE06 single point (16 atoms, 48 k-points, spin-polarised): 38 s on 16 vCPUs (AMD EPYC).", "HSE06 DFPT permittivity and Born charges with their ground state (16 atoms, 48 k-points, further k-points of its own for the field's response, spin-polarised): 4.2 min on 32 vCPUs (AMD EPYC).", "PBEsol+U single point, 4 runs (16 atoms, spin-polarised): from 10 s (24 k-points, light settings) to 23 s (60 k-points) on 4 vCPUs (AMD EPYC), summing to 62 s.", "PBEsol+U single point (16 atoms, 192 k-points, spin-polarised): 14 s on 16 vCPUs (AMD EPYC).", "PBEsol+U search for the lowest filling of the orbitals, 2 runs (16 atoms, 18 k-points, spin-polarised, light settings): 5 to 43 s each on 4 vCPUs (AMD EPYC).", "PBEsol+U relaxation (16 atoms, 96 k-points, spin-polarised, 8 steps): 20 s on 16 vCPUs (AMD EPYC).", "PBEsol+U single point with band energies, 2 runs (16 atoms, 192 k-points, spin-polarised): 20 s (bands at 52 k-points) and 22 s (bands at 305 k-points) on 16 vCPUs (AMD EPYC).", "PBEsol+U DFPT Γ-point phonons, permittivity and Born charges with their ground state (16 atoms, 192 k-points, 192-point k-mesh for the field's response in a reduced basis, spin-polarised): 56 min on 16 vCPUs (AMD EPYC).", "Together these used 25 vCPU-hours."]}}